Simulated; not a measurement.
{"formula": "LaAg8Al4", "space_group": "I4/mmm", "property": "orbital make-up of the electronic states", "method": {"name": "r²SCAN, with Löwdin's projections of the states", "program": "our DFT code", "known_error": "In our tests on 61 crystals, our DFT code and VASP agreed within 0.05 eV on a centre and 1 point on a share nine times in ten, but another choice of orbitals often changes a share by 10 to 60% of itself, and typically moves a centre by 0.1 eV, or by 0.3 for an early metal's d and 0.7 for a metal's p."}, "notes": ["Our DFT code projects the states on free atoms' orbitals, made orthogonal by Löwdin's method, and our own script averages over energy, so counts and shares are approximate.", "A shell's centre is the mean energy of the middle 80% of its filled states, over all its element's atoms, and its marks are the means around their 10% and 90% points. Its count includes its share of the bonds, so a formally empty shell has one too.", "Energies are from the Fermi level, and states are counted down to −12 eV, or −17 for La 5d and Al 3p. A shell may have gaps between its marks, so its centre is a mean and needn't be a level. Weight in a distant band can pull a mark far out, and the centre too.", "Densities of states are of both spins, and are converged to about 5%, except beside narrow peaks and in dips. Those at the Fermi level are averaged over about 0.1 eV, so beside a steep edge they take in its tail.", "The rest of the states lies in shells that aren't named, such as most elements' outer s, or in no orbital, as between the atoms. Most metals' empty p shells aren't projected on, so their neighbours' counts and shares take in part of that weight.", "The d shell of La is wide enough to take in part of the neighbours' states, so its weight in the filled states and at the Fermi level can be too high.", "The f shell of La is empty in the free atom, so its count is mixed in from other states, and its weight in the filled states and at the Fermi level depends much on the projection."], "structure": {"cell": {"a": 9.363, "c": 5.366}, "sites": [["La", "2a", 0, 0, 0], ["Ag", "8i", 0.3465, 0, 0], ["Ag", "8j", 0.2796, 0.5, 0], ["Al", "8f", 0.25, 0.25, 0.25]], "relaxed_in": "r²SCAN", "starting_structure": "a calculated one from the Open Quantum Materials Database"}, "values": {"filled_shells": {"La 5d": {"electrons_per_atom": 2.4, "centre_eV": -2.31, "lower_mark_eV": -6.4, "upper_mark_eV": -0.3}, "La 4f": {"electrons_per_atom": 0.1, "centre_eV": -2.44, "lower_mark_eV": -5.9, "upper_mark_eV": -0.2}, "Ag 4d": {"electrons_per_atom": 9.8, "centre_eV": -5.27, "lower_mark_eV": -6.3, "upper_mark_eV": -4.1}, "Al 3p": {"electrons_per_atom": 2.6, "centre_eV": -3.38, "lower_mark_eV": -7.0, "upper_mark_eV": -0.6}}, "states_at_the_fermi_level_per_eV_per_atom": 0.36, "mean_states_per_eV_per_atom_in_ranges_from_the_fermi_level": {"−1.5 to 0 eV": 0.36, "−0.3 to 0 eV": 0.33, "0 to 0.3 eV": 0.34, "0 to 1.5 eV": 0.29}, "shares_at_the_fermi_level_percent": {"Al 3p": 32, "La 5d": 23, "Ag 4d": 9, "La 4f": 2, "the rest": 34}, "states_at_the_fermi_level_per_eV_per_atom_of_its_element": {"La 5d": 1.06, "La 4f": 0.071, "Ag 4d": 0.053, "Al 3p": 0.37}}, "ground_state": {"method": "r²SCAN", "program": "our DFT code", "energy_above_hull_meV_per_atom": 0, "magnetic_order": "none"}, "notes_on_the_results": {"notes": ["Within 1.5 eV of the Fermi level the density of states, per eV and atom and averaged over about 0.1 eV, is highest (0.40) at −0.50 eV. Within 1.5 eV of the Fermi level it is lowest (0.19) at +0.85 eV."]}, "run_times": {"this_property": ["Our DFT code, r²SCAN single point with density of states (13 atoms, 8×8×8 k-mesh, 14×14×14 k-mesh for the density of states): 40 s on 16 vCPUs (AMD EPYC)."]}}